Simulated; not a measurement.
{"formula": "Ca3SF3", "space_group": "R-3", "property": "lattice thermal conductivity", "of": {"temperature_K": 600}, "method": {"name": "the phonons' Boltzmann equation with three-phonon, four-phonon and isotope scattering, and wave-like tunnelling between branches, on forces from r²SCAN", "program": "The DFT code, phono3py 4.13 and FourPhonon 1.3, with our own scripts for the force constants", "known_error": "In our test of r²SCAN near 300 K on 7 crystals with such strongly damped phonons, it was typically a factor of 1.4 from the measured value, and mostly too low."}, "notes": ["The crystal is taken as perfectly ordered, and any mixing of its elements on one kind of site, as in a solid solution, would usually lower the conductivity, and greatly if their masses differ widely.", "The conductivity is a mean over directions, for the perfect lattice as it is at 0 K, whether or not that survives to this temperature.", "The force constants were fitted to the forces in 100 randomly displaced supercells, with Born charges found by perturbation theory with r²SCAN.", "The strongest bonds set the cubic forces' share, which says little of a loosely held atom.", "The carriers' medians are weighted by the heat that each mode carries, and that of the free path needn't be the product of the other two. These medians follow whichever modes still carry the heat, so more scattering can raise them.", "Branches are counted from the lowest at each wavevector.", "The phonons' mesh has 729 wavevectors, and a listed mode's share of the heat is that of all its equivalent wavevectors together. The modes nearest Γ also stand for the longer waves that the mesh misses, so their shares, and those of the lowest frequencies, depend on the mesh.", "Tunnelling between branches is in the conductivity, and is left out of the shares of the heat and of the medians.", "Wavevectors q are in the reciprocal axes of the conventional cell.", "The remaining notes are on the crystal's structure and ground state.", "The gap in r²SCAN is typically 20 to 30% too narrow, by our tests."], "caution": "Some of these results are doubtful; see the notes after them.", "structure": {"cell": {"a": 6.733, "c": 19.457}, "sites": [["Ca", "18f", -0.0001, 0.3288, 0.4142], ["S", "6c", 0, 0, 0.1666], ["F", "18f", -0.0001, 0.3331, 0.6267]], "relaxed_in": "r²SCAN", "starting_structure": "a calculated one from the Alexandria database"}, "values": {"conductivity_W_per_m_K": 2.3, "conductivity_by_axis_W_per_m_K": {"a": 2.1, "b": 2.1, "c": 2.5}, "isotopically_pure_conductivity_W_per_m_K": 2.3, "conductivity_in_100_nm_grains_W_per_m_K": 2.0, "conductivity_by_axis_within_one_100_nm_grain_W_per_m_K": {"a": 1.9, "b": 1.9, "c": 2.2}, "frequency_below_which_heat_is_carried_in_100_nm_grains_cm-1": {"50%": 80, "90%": 179}, "percent_of_heat_by_the_lowest_three_branches_in_100_nm_grains": 76, "lattice_thermal_diffusivity_mm2_per_s": 1.0, "isochoric_heat_capacity_MJ_per_m3_K": 2.22, "heat_carriers": {"median_free_path_nm": 9.8, "median_speed_km_per_s": 3.4, "median_lifetime_ps": 2.6, "percent_of_heat_capacity_that_carries_half_the_heat": 0.98}, "frequency_below_which_heat_is_carried_cm-1": {"50%": 75, "90%": 164}, "percent_of_heat_by_frequency_cm-1": {"0 to 25": 5, "25 to 50": 25, "50 to 75": 21, "75 to 100": 20, "100 to 125": 11, "125 to 150": 6, "150 to 175": 3, "175 to 200": 2, "200 to 225": 2, "225 to 250": 2, "over 250": 3}, "percent_of_heat_by_branch": {"1": 28, "2": 25, "3": 27, "4": 2, "5": 2, "6": 2, "7 to 42": 15}, "modes_that_carry_the_most_heat": [{"branch": 3, "at": "q = (1/9, 0, 0)", "equivalent_wavevectors": 6, "frequency_cm-1": 39, "speed_km_per_s": 6.1, "lifetime_ps": 7.2, "percent_of_heat": 4.1}, {"branch": 1, "at": "q = (1/9, 0, 0)", "equivalent_wavevectors": 6, "frequency_cm-1": 22, "speed_km_per_s": 3.5, "lifetime_ps": 17, "percent_of_heat": 3.1}, {"branch": 3, "at": "q = (0, 0, 1/3)", "equivalent_wavevectors": 2, "frequency_cm-1": 37, "speed_km_per_s": 6.5, "lifetime_ps": 13, "percent_of_heat": 2.8}, {"branch": 2, "at": "q = (1/9, 0, 0)", "equivalent_wavevectors": 6, "frequency_cm-1": 25, "speed_km_per_s": 3.9, "lifetime_ps": 11, "percent_of_heat": 2.6}, {"branch": 1, "at": "q = (1/9, 1/9, 1/3)", "equivalent_wavevectors": 6, "frequency_cm-1": 44, "speed_km_per_s": 3.4, "lifetime_ps": 20, "percent_of_heat": 2.5}, {"branch": 3, "at": "q = (0, 1/9, 1/3)", "equivalent_wavevectors": 6, "frequency_cm-1": 56, "speed_km_per_s": 6.4, "lifetime_ps": 4.6, "percent_of_heat": 2.4}, {"branch": 3, "at": "q = (1/9, 0, 1/3)", "equivalent_wavevectors": 6, "frequency_cm-1": 56, "speed_km_per_s": 6.4, "lifetime_ps": 4.6, "percent_of_heat": 2.4}, {"branch": 2, "at": "q = (1/9, 0, 1/3)", "equivalent_wavevectors": 6, "frequency_cm-1": 32, "speed_km_per_s": 3.7, "lifetime_ps": 8.9, "percent_of_heat": 1.6}], "heat_capacity_weighted_anharmonic_linewidth_percent_of_frequency": 6.2, "that_linewidth_without_four_phonon_scattering_percent": 3.7, "cubic_forces_at_classical_thermal_displacements_percent_of_harmonic": 28, "four_phonon_percent_of_heat_carrying_phonons_scattering": 13, "tunnelling_percent_of_conductivity": 28}, "ground_state": {"method": "r²SCAN", "program": "dft", "energy_above_hull_meV_per_atom": 69, "magnetic_order": "none"}, "notes_on_the_results": {"notes": ["The conductivity would be 16% higher without four-phonon scattering, and unchanged in the relaxation-time approximation.", "Our own correction for the longest sound waves, which phono3py's mesh samples poorly, gives 8% of the conductivity.", "The grains' walls are taken to scatter every phonon. The conductivity in grains includes 0.64 W/(m K) of tunnelling, which was calculated again with the walls' scattering added to the modes' widths. The values by axis within one grain include tunnelling.", "Tunnelling isn't calculated again for the mean values without four-phonon scattering and with one isotope of each element, but is held at 0.64 W/(m K).", "By the fitted force constants, the lowest optical mode at Γ is 131 cm⁻¹, with 92% of its kinetic energy on Ca; and the lowest mode of the waves that double the cell, at q = (0, 0, 3/2), is 93 cm⁻¹, moving the atoms mostly perpendicular to c, with 66% of its kinetic energy on Ca and 34% on F. A mode can be low because its atoms are heavy, so these shares needn't show which atom is held most loosely.", "At 600 K its phonons are strongly damped. Heat then also shifts their frequencies, which is left out, and can change the value by a third or more.", "A separate calculation of its harmonic spectrum, by frozen waves, found no imaginary mode at its own wavevectors."]}, "run_times": {"this_property": ["Drawing of randomly displaced supercells: 1 s on 4 vCPUs (AMD EPYC).", "r²SCAN single point, 104 runs: from 8 s (42 atoms, 9 k-points) to 46 s (70 atoms, 9 k-points) on 16 vCPUs, summing to 37 min.", "r²SCAN DFPT permittivity and Born charges with their ground state (14 atoms, 4×4×4 k-mesh, further k-points of its own for the field's response): 91 s on 16 vCPUs (Intel Xeon).", "phono3py and FourPhonon, phonon Boltzmann transport with three-phonon scattering and randomly sampled four-phonon processes, after a fit of force constants to given forces (14 atoms, 729 three-phonon q-points): 7.5 min on 16 vCPUs (AMD EPYC).", "Together these used 12 vCPU-hours."]}}